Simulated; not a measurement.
{"material": "Al in Au", "family": "solutes and stacking faults in silver and gold", "design": {"metal": "Au", "solute": "Al"}, "subject": "A solute's effect on the intrinsic stacking fault of an fcc metal", "method": "The DFT code: r²SCAN with PAW at 420 eV and Gaussian smearing of 0.2 eV, extrapolated to none. Periodic stacks of six close-packed layers of four atoms, with and without an intrinsic fault, have their atoms relaxed in a fixed cell, on a mesh of 15×15×5 k-points, or 17×17×6 in Cu. A solute's volume comes from the stress in a cube of 108 atoms, which the learned potential PET-OMat relaxes first. It has 6×6×6 k-points, or 3×3×3 where a solute off centre leaves too little symmetry, which moved three solutes' volumes by 0.3 to 0.8 Å³. Solutes from Ti to Co, Nb to Ru and Ta to Os are given a starting spin. If PET-OMat finds that a rattle lowers any stack with the solute, all four start from its rattled minima. Those stacks, and the ones with spin in Ag or Au, have 11×11×4 k-points, or 13×13×5 in Cu.", "check_against_measurements": {"summary": "Six pure metals' faults were compared with the medians of electron microscopy's values (among them Cockayne 1971, Stobbs 1971, Jenkins 1972, Carter 1977, Mills 1989 and Balk 2001), and the ratio between two of them was about 30% off. Five solutes' slopes were 1.6 mJ/m² off for each at.%, against 2.7 for predicting no change: Sn in Ag (Ruff 1967), and in Cu, where ours were all steeper, Al (Carter 1977 and others), Mn (Phil. Mag. A 56, 161, 1987), Zn (Howie 1961) and Ge (J. Phys. Soc. Japan 18 Suppl. II, 118, 1963), the last two being single alloys of 8 to 10 at.% that we set against other studies' pure Cu. A sixth, Mg in Al (Kritzinger 1967), whose measured change is within its own error, was missed by 36. Those slopes took the pure metal as the zero. After tests in thicker stacks the third layer replaced it, and the same five are then 0.95 mJ/m² off, which is no fresh test. Differences between solutes were tested only within Cu, while nothing checks a solute in Au or the added volume.", "properties": {"slope of the stacking-fault energy": {"bar": "missed, with an error of 1.6 mJ/m² on five solutes in Cu and Ag, which is just at the bar and beats the 2.7 of predicting no change, though counting an imprecise measurement in Al would make both about 15, and the slope's zero has since been changed", "least_change_taken_as_resolved": "2.4 mJ/m² per at.%"}}}, "limits": "All is at 0 K. The solute takes the place of a metal atom and lies at random, so it doesn't gather at the fault, and whether it would dissolve or precipitate isn't tested. Each solute has six images of itself two bond lengths away in its layer, with their spins parallel. The third layer is the slope's zero, which leaves out whatever the solute does from afar, as by swelling the lattice. For six solutes in Cu, five of them picked since their third layer lay far from the pure metal's value, stacks of twelve layers gave slopes within 1.0 mJ/m² of these with their own farthest layer as the zero, and within 2.6 with the pure metal as the zero. All four slopes that were checked in Cu were 0.4 to 1.2 mJ/m² too negative, so the sign of a slope smaller than that is unsure. A solute with spin starts from one state in each cell, and no lower one is sought. In the DFT code, another start lowered the unrelaxed stack with the solute beside the fault by 0.04 to 0.06 eV for Ti in Ag, by 0.02 for V in Au, and by under 0.01 for six other pairs. There 0.01 eV is 0.4 mJ/m² in the slope, so the sign of Ti's in Ag is unsure.", "values": [{"property": "volume that one dissolved atom adds", "value": -2.907, "unit": "Å³"}, {"property": "stacking-fault energy of the pure metal", "value": 32.428, "unit": "mJ/m²"}, {"property": "slope of the stacking-fault energy", "value": -1.716, "unit": "mJ/m² per at.%"}], "report": "Au is fcc here, with a = 4.124 Å and a bulk modulus of 153 GPa.\nIn the grain, Al (in place of one Au, 12 neighbours at 2.86 Å and the next at 4.15) changes the volume by -2.91 Å³, or -17% of one Au atom's. The learned potential PET-OMat relaxed that cell, and r²SCAN's forces on it were too small to ask for a further step.\nAt 0 K, the intrinsic stacking fault of pure Au costs 32.4 mJ/m². With Al as a quarter of the first, second or third layer from the fault, it costs 19.2, 27.6 or 34.1. In so thin a stack the solute's images can shift all three alike, so the third is taken as the zero. A random solution has the first two's differences from it on both sides of the fault, so each at.% changes the fault's energy by -1.72 mJ/m².\nIn the learned potential PET-OMat a rattle lowers at least one of the stacks with Al, so DFT relaxed all four from that potential's rattled minima. Al ends 0.00 Å from the centre of its neighbours with no fault, and 0.01, 0.02 and 0.00 Å with one.", "cells": [{"cell": "clean grain", "dft_version": "0.2.0", "k_mesh": [6, 6, 6], "energy_eV": -1421658.4147126144, "stress_GPa": [[-0.0061, 0.0, 0.0], [0.0, -0.0061, 0.0], [0.0, 0.0, -0.0061]], "total_site_moment_bohr_magnetons": 0.0, "start_made_by": "the ideal lattice", "start_angstrom": {"symbols": ["Au", "Au", "Au", "Au", "Au", "Au", "Au", "Au", "Au", "Au", "Au", "Au", "Au", "Au", "Au", "Au", "Au", "Au", "Au", "Au", "Au", "Au", "Au", "Au", "Au", "Au", "Au", "Au", "Au", "Au", "Au", "Au", "Au", "Au", "Au", "Au", "Au", "Au", "Au", "Au", "Au", "Au", "Au", "Au", "Au", "Au", "Au", "Au", "Au", "Au", "Au", "Au", "Au", "Au", "Au", "Au", "Au", "Au", "Au", "Au", "Au", "Au", "Au", "Au", "Au", "Au", "Au", "Au", "Au", "Au", "Au", "Au", "Au", "Au", "Au", "Au", "Au", "Au", "Au", "Au", "Au", "Au", "Au", "Au", "Au", "Au", "Au", "Au", "Au", "Au", "Au", "Au", "Au", "Au", "Au", "Au", "Au", "Au", "Au", "Au", "Au", "Au", "Au", "Au", "Au", "Au", "Au", "Au"], "cell": [[12.3729, 0.0, 0.0], [0.0, 12.3729, 0.0], [0.0, 0.0, 12.3729]], "positions": [[0.0, 0.0, 0.0], [0.0, 2.06215, 2.06215], [2.06215, 0.0, 2.06215], [2.06215, 2.06215, 0.0], [0.0, 0.0, 4.1243], [0.0, 2.06215, 6.18645], [2.06215, 0.0, 6.18645], [2.06215, 2.06215, 4.1243], [0.0, 0.0, 8.2486], [0.0, 2.06215, 10.31075], [2.06215, 0.0, 10.31075], [2.06215, 2.06215, 8.2486], [0.0, 4.1243, 0.0], [0.0, 6.18645, 2.06215], [2.06215, 4.1243, 2.06215], [2.06215, 6.18645, 0.0], [0.0, 4.1243, 4.1243], [0.0, 6.18645, 6.18645], [2.06215, 4.1243, 6.18645], [2.06215, 6.18645, 4.1243], [0.0, 4.1243, 8.2486], [0.0, 6.18645, 10.31075], [2.06215, 4.1243, 10.31075], [2.06215, 6.18645, 8.2486], [0.0, 8.2486, 0.0], [0.0, 10.31075, 2.06215], [2.06215, 8.2486, 2.06215], [2.06215, 10.31075, 0.0], [0.0, 8.2486, 4.1243], [0.0, 10.31075, 6.18645], [2.06215, 8.2486, 6.18645], [2.06215, 10.31075, 4.1243], [0.0, 8.2486, 8.2486], [0.0, 10.31075, 10.31075], [2.06215, 8.2486, 10.31075], [2.06215, 10.31075, 8.2486], [4.1243, 0.0, 0.0], [4.1243, 2.06215, 2.06215], [6.18645, 0.0, 2.06215], [6.18645, 2.06215, 0.0], [4.1243, 0.0, 4.1243], [4.1243, 2.06215, 6.18645], [6.18645, 0.0, 6.18645], [6.18645, 2.06215, 4.1243], [4.1243, 0.0, 8.2486], [4.1243, 2.06215, 10.31075], [6.18645, 0.0, 10.31075], [6.18645, 2.06215, 8.2486], [4.1243, 4.1243, 0.0], [4.1243, 6.18645, 2.06215], [6.18645, 4.1243, 2.06215], [6.18645, 6.18645, 0.0], [4.1243, 4.1243, 4.1243], [4.1243, 6.18645, 6.18645], [6.18645, 4.1243, 6.18645], [6.18645, 6.18645, 4.1243], [4.1243, 4.1243, 8.2486], [4.1243, 6.18645, 10.31075], [6.18645, 4.1243, 10.31075], [6.18645, 6.18645, 8.2486], [4.1243, 8.2486, 0.0], [4.1243, 10.31075, 2.06215], [6.18645, 8.2486, 2.06215], [6.18645, 10.31075, 0.0], [4.1243, 8.2486, 4.1243], [4.1243, 10.31075, 6.18645], [6.18645, 8.2486, 6.18645], [6.18645, 10.31075, 4.1243], [4.1243, 8.2486, 8.2486], [4.1243, 10.31075, 10.31075], [6.18645, 8.2486, 10.31075], [6.18645, 10.31075, 8.2486], [8.2486, 0.0, 0.0], [8.2486, 2.06215, 2.06215], [10.31075, 0.0, 2.06215], [10.31075, 2.06215, 0.0], [8.2486, 0.0, 4.1243], [8.2486, 2.06215, 6.18645], [10.31075, 0.0, 6.18645], [10.31075, 2.06215, 4.1243], [8.2486, 0.0, 8.2486], [8.2486, 2.06215, 10.31075], [10.31075, 0.0, 10.31075], [10.31075, 2.06215, 8.2486], [8.2486, 4.1243, 0.0], [8.2486, 6.18645, 2.06215], [10.31075, 4.1243, 2.06215], [10.31075, 6.18645, 0.0], [8.2486, 4.1243, 4.1243], [8.2486, 6.18645, 6.18645], [10.31075, 4.1243, 6.18645], [10.31075, 6.18645, 4.1243], [8.2486, 4.1243, 8.2486], [8.2486, 6.18645, 10.31075], [10.31075, 4.1243, 10.31075], [10.31075, 6.18645, 8.2486], [8.2486, 8.2486, 0.0], [8.2486, 10.31075, 2.06215], [10.31075, 8.2486, 2.06215], [10.31075, 10.31075, 0.0], [8.2486, 8.2486, 4.1243], [8.2486, 10.31075, 6.18645], [10.31075, 8.2486, 6.18645], [10.31075, 10.31075, 4.1243], [8.2486, 8.2486, 8.2486], [8.2486, 10.31075, 10.31075], [10.31075, 8.2486, 10.31075], [10.31075, 10.31075, 8.2486]]}, "relaxed_by_dft_angstrom": {"symbols": ["Au", "Au", "Au", "Au", "Au", "Au", "Au", "Au", "Au", "Au", "Au", "Au", "Au", "Au", "Au", "Au", "Au", "Au", "Au", "Au", "Au", "Au", "Au", "Au", "Au", "Au", "Au", "Au", "Au", "Au", "Au", "Au", "Au", "Au", "Au", "Au", "Au", "Au", "Au", "Au", "Au", "Au", "Au", "Au", "Au", "Au", "Au", "Au", "Au", "Au", "Au", "Au", "Au", "Au", "Au", "Au", "Au", "Au", "Au", "Au", "Au", "Au", "Au", "Au", "Au", "Au", "Au", "Au", "Au", "Au", "Au", "Au", "Au", "Au", "Au", "Au", "Au", "Au", "Au", "Au", "Au", "Au", "Au", "Au", "Au", "Au", "Au", "Au", "Au", "Au", "Au", "Au", "Au", "Au", "Au", "Au", "Au", "Au", "Au", "Au", "Au", "Au", "Au", "Au", "Au", "Au", "Au", "Au"], "cell": [[12.3729, 0.0, 0.0], [0.0, 12.3729, 0.0], [0.0, 0.0, 12.3729]], "positions": [[0.0, 0.0, 0.0], [0.0, 2.06215, 2.06215], [2.06215, 0.0, 2.06215], [2.06215, 2.06215, 0.0], [0.0, 0.0, 4.1243], [0.0, 2.06215, 6.18645], [2.06215, 0.0, 6.18645], [2.06215, 2.06215, 4.1243], [0.0, 0.0, 8.2486], [0.0, 2.06215, 10.31075], [2.06215, 0.0, 10.31075], [2.06215, 2.06215, 8.2486], [0.0, 4.1243, 0.0], [0.0, 6.18645, 2.06215], [2.06215, 4.1243, 2.06215], [2.06215, 6.18645, 0.0], [0.0, 4.1243, 4.1243], [0.0, 6.18645, 6.18645], [2.06215, 4.1243, 6.18645], [2.06215, 6.18645, 4.1243], [0.0, 4.1243, 8.2486], [0.0, 6.18645, 10.31075], [2.06215, 4.1243, 10.31075], [2.06215, 6.18645, 8.2486], [0.0, 8.2486, 0.0], [0.0, 10.31075, 2.06215], [2.06215, 8.2486, 2.06215], [2.06215, 10.31075, 0.0], [0.0, 8.2486, 4.1243], [0.0, 10.31075, 6.18645], [2.06215, 8.2486, 6.18645], [2.06215, 10.31075, 4.1243], [0.0, 8.2486, 8.2486], [0.0, 10.31075, 10.31075], [2.06215, 8.2486, 10.31075], [2.06215, 10.31075, 8.2486], [4.1243, 0.0, 0.0], [4.1243, 2.06215, 2.06215], [6.18645, 0.0, 2.06215], [6.18645, 2.06215, 0.0], [4.1243, 0.0, 4.1243], [4.1243, 2.06215, 6.18645], [6.18645, 0.0, 6.18645], [6.18645, 2.06215, 4.1243], [4.1243, 0.0, 8.2486], [4.1243, 2.06215, 10.31075], [6.18645, 0.0, 10.31075], [6.18645, 2.06215, 8.2486], [4.1243, 4.1243, 0.0], [4.1243, 6.18645, 2.06215], [6.18645, 4.1243, 2.06215], [6.18645, 6.18645, 0.0], [4.1243, 4.1243, 4.1243], [4.1243, 6.18645, 6.18645], [6.18645, 4.1243, 6.18645], [6.18645, 6.18645, 4.1243], [4.1243, 4.1243, 8.2486], [4.1243, 6.18645, 10.31075], [6.18645, 4.1243, 10.31075], [6.18645, 6.18645, 8.2486], [4.1243, 8.2486, 0.0], [4.1243, 10.31075, 2.06215], [6.18645, 8.2486, 2.06215], [6.18645, 10.31075, 0.0], [4.1243, 8.2486, 4.1243], [4.1243, 10.31075, 6.18645], [6.18645, 8.2486, 6.18645], [6.18645, 10.31075, 4.1243], [4.1243, 8.2486, 8.2486], [4.1243, 10.31075, 10.31075], [6.18645, 8.2486, 10.31075], [6.18645, 10.31075, 8.2486], [8.2486, 0.0, 0.0], [8.2486, 2.06215, 2.06215], [10.31075, 0.0, 2.06215], [10.31075, 2.06215, 0.0], [8.2486, 0.0, 4.1243], [8.2486, 2.06215, 6.18645], [10.31075, 0.0, 6.18645], [10.31075, 2.06215, 4.1243], [8.2486, 0.0, 8.2486], [8.2486, 2.06215, 10.31075], [10.31075, 0.0, 10.31075], [10.31075, 2.06215, 8.2486], [8.2486, 4.1243, 0.0], [8.2486, 6.18645, 2.06215], [10.31075, 4.1243, 2.06215], [10.31075, 6.18645, 0.0], [8.2486, 4.1243, 4.1243], [8.2486, 6.18645, 6.18645], [10.31075, 4.1243, 6.18645], [10.31075, 6.18645, 4.1243], [8.2486, 4.1243, 8.2486], [8.2486, 6.18645, 10.31075], [10.31075, 4.1243, 10.31075], [10.31075, 6.18645, 8.2486], [8.2486, 8.2486, 0.0], [8.2486, 10.31075, 2.06215], [10.31075, 8.2486, 2.06215], [10.31075, 10.31075, 0.0], [8.2486, 8.2486, 4.1243], [8.2486, 10.31075, 6.18645], [10.31075, 8.2486, 6.18645], [10.31075, 10.31075, 4.1243], [8.2486, 8.2486, 8.2486], [8.2486, 10.31075, 10.31075], [10.31075, 8.2486, 10.31075], [10.31075, 10.31075, 8.2486]]}}, {"cell": "grain with one Al", "site": "in place of one Au, 12 neighbours at 2.86 Å and the next at 4.15", "energy_from_the_grain_eV": 0.0, "k_mesh": [6, 6, 6], "energy_eV": -1409036.0803001833, "stress_GPa": [[0.2284, 0.0, -0.0], [0.0, 0.2284, -0.0], [-0.0, -0.0, 0.2284]], "total_site_moment_bohr_magnetons": 0.0, "start_made_by": "relaxation in the learned potential PET-OMat", "start_angstrom": {"symbols": ["Al", "Au", "Au", "Au", "Au", "Au", "Au", "Au", "Au", "Au", "Au", "Au", "Au", "Au", "Au", "Au", "Au", "Au", "Au", "Au", "Au", "Au", "Au", "Au", "Au", "Au", "Au", "Au", "Au", "Au", "Au", "Au", "Au", "Au", "Au", "Au", "Au", "Au", "Au", "Au", "Au", "Au", "Au", "Au", "Au", "Au", "Au", "Au", "Au", "Au", "Au", "Au", "Au", "Au", "Au", "Au", "Au", "Au", "Au", "Au", "Au", "Au", "Au", "Au", "Au", "Au", "Au", "Au", "Au", "Au", "Au", "Au", "Au", "Au", "Au", "Au", "Au", "Au", "Au", "Au", "Au", "Au", "Au", "Au", "Au", "Au", "Au", "Au", "Au", "Au", "Au", "Au", "Au", "Au", "Au", "Au", "Au", "Au", "Au", "Au", "Au", "Au", "Au", "Au", "Au", "Au", "Au", "Au"], "cell": [[12.3729, 0.0, 0.0], [0.0, 12.3729, 0.0], [0.0, 0.0, 12.3729]], "positions": [[0.001141, 0.002503, 0.005775], [0.001141, 2.027161, 2.030433], [2.025799, 0.002503, 2.030433], [2.025799, 2.027161, 0.005775], [0.001141, 0.002503, 4.158747], [0.001141, 2.074618, 6.192225], [2.073256, 0.002503, 6.192225], [2.059022, 2.060384, 4.121609], [0.001141, 0.002503, 8.225703], [0.001141, 2.027161, 10.354017], [2.025799, 0.002503, 10.354017], [2.059022, 2.060384, 8.262841], [0.001141, 4.155475, 0.005775], [0.001141, 6.188953, 2.07789], [2.059022, 4.118337, 2.063656], [2.073256, 6.188953, 0.005775], [0.001141, 4.119901, 4.123172], [0.001141, 6.188953, 6.192225], [2.06342, 4.126321, 6.192225], [2.06342, 6.188953, 4.129593], [0.001141, 4.119901, 8.261278], [0.001141, 6.188953, 10.30656], [2.059022, 4.118337, 10.320794], [2.06342, 6.188953, 8.254857], [0.001141, 8.222431, 0.005775], [0.001141, 10.350745, 2.030433], [2.059022, 8.259569, 2.063656], [2.025799, 10.350745, 0.005775], [0.001141, 8.258006, 4.123172], [0.001141, 10.303288, 6.192225], [2.06342, 8.251585, 6.192225], [2.059022, 10.317522, 4.121609], [0.001141, 8.258006, 8.261278], [0.001141, 10.350745, 10.354017], [2.059022, 8.259569, 10.320794], [2.059022, 10.317522, 8.262841], [4.154113, 0.002503, 0.005775], [4.116975, 2.060384, 2.063656], [6.187591, 0.002503, 2.07789], [6.187591, 2.074618, 0.005775], [4.118539, 0.002503, 4.123172], [4.12496, 2.064781, 6.192225], [6.187591, 0.002503, 6.192225], [6.187591, 2.064781, 4.129593], [4.118539, 0.002503, 8.261278], [4.116975, 2.060384, 10.320794], [6.187591, 0.002503, 10.30656], [6.187591, 2.064781, 8.254857], [4.118539, 4.119901, 0.005775], [4.12496, 6.188953, 2.068053], [6.187591, 4.126321, 2.068053], [6.187591, 6.188953, 0.005775], [4.123086, 4.124448, 4.12772], [4.125429, 6.188953, 6.192225], [6.187591, 4.126791, 6.192225], [6.187591, 6.188953, 4.130062], [4.123086, 4.124448, 8.25673], [4.12496, 6.188953, 10.316397], [6.187591, 4.126321, 10.316397], [6.187591, 6.188953, 8.254388], [4.118539, 8.258006, 0.005775], [4.116975, 10.317522, 2.063656], [6.187591, 8.251585, 2.068053], [6.187591, 10.303288, 0.005775], [4.123086, 8.253459, 4.12772], [4.12496, 10.313125, 6.192225], [6.187591, 8.251116, 6.192225], [6.187591, 10.313125, 4.129593], [4.123086, 8.253459, 8.25673], [4.116975, 10.317522, 10.320794], [6.187591, 8.251585, 10.316397], [6.187591, 10.313125, 8.254857], [8.221069, 0.002503, 0.005775], [8.258208, 2.060384, 2.063656], [10.349383, 0.002503, 2.030433], [10.349383, 2.027161, 0.005775], [8.256644, 0.002503, 4.123172], [8.250223, 2.064781, 6.192225], [10.301927, 0.002503, 6.192225], [10.31616, 2.060384, 4.121609], [8.256644, 0.002503, 8.261278], [8.258208, 2.060384, 10.320794], [10.349383, 0.002503, 10.354017], [10.31616, 2.060384, 8.262841], [8.256644, 4.119901, 0.005775], [8.250223, 6.188953, 2.068053], [10.31616, 4.118337, 2.063656], [10.301927, 6.188953, 0.005775], [8.252097, 4.124448, 4.12772], [8.249754, 6.188953, 6.192225], [10.311763, 4.126321, 6.192225], [10.311763, 6.188953, 4.129593], [8.252097, 4.124448, 8.25673], [8.250223, 6.188953, 10.316397], [10.31616, 4.118337, 10.320794], [10.311763, 6.188953, 8.254857], [8.256644, 8.258006, 0.005775], [8.258208, 10.317522, 2.063656], [10.31616, 8.259569, 2.063656], [10.349383, 10.350745, 0.005775], [8.252097, 8.253459, 4.12772], [8.250223, 10.313125, 6.192225], [10.311763, 8.251585, 6.192225], [10.31616, 10.317522, 4.121609], [8.252097, 8.253459, 8.25673], [8.258208, 10.317522, 10.320794], [10.31616, 8.259569, 10.320794], [10.31616, 10.317522, 8.262841]]}, "relaxed_by_dft_angstrom": {"symbols": ["Al", "Au", "Au", "Au", "Au", "Au", "Au", "Au", "Au", "Au", "Au", "Au", "Au", "Au", "Au", "Au", "Au", "Au", "Au", "Au", "Au", "Au", "Au", "Au", "Au", "Au", "Au", "Au", "Au", "Au", "Au", "Au", "Au", "Au", "Au", "Au", "Au", "Au", "Au", "Au", "Au", "Au", "Au", "Au", "Au", "Au", "Au", "Au", "Au", "Au", "Au", "Au", "Au", "Au", "Au", "Au", "Au", "Au", "Au", "Au", "Au", "Au", "Au", "Au", "Au", "Au", "Au", "Au", "Au", "Au", "Au", "Au", "Au", "Au", "Au", "Au", "Au", "Au", "Au", "Au", "Au", "Au", "Au", "Au", "Au", "Au", "Au", "Au", "Au", "Au", "Au", "Au", "Au", "Au", "Au", "Au", "Au", "Au", "Au", "Au", "Au", "Au", "Au", "Au", "Au", "Au", "Au", "Au"], "cell": [[12.3729, 0.0, 0.0], [0.0, 12.3729, 0.0], [0.0, 0.0, 12.3729]], "positions": [[0.001141, 0.002503, 0.005775], [0.001141, 2.027161, 2.030433], [2.025799, 0.002503, 2.030433], [2.025799, 2.027161, 0.005775], [0.001141, 0.002503, 4.158747], [0.001141, 2.074618, 6.192225], [2.073256, 0.002503, 6.192225], [2.059022, 2.060384, 4.121609], [0.001141, 0.002503, 8.225703], [0.001141, 2.027161, 10.354017], [2.025799, 0.002503, 10.354017], [2.059022, 2.060384, 8.262841], [0.001141, 4.155475, 0.005775], [0.001141, 6.188953, 2.07789], [2.059022, 4.118337, 2.063656], [2.073256, 6.188953, 0.005775], [0.001141, 4.1199, 4.123172], [0.001141, 6.188953, 6.192225], [2.063419, 4.126321, 6.192225], [2.063419, 6.188953, 4.129593], [0.001141, 4.1199, 8.261278], [0.001141, 6.188953, 10.30656], [2.059022, 4.118337, 10.320794], [2.063419, 6.188953, 8.254857], [0.001141, 8.222431, 0.005775], [0.001141, 10.350745, 2.030433], [2.059022, 8.259569, 2.063656], [2.025799, 10.350745, 0.005775], [0.001141, 8.258006, 4.123172], [0.001141, 10.303288, 6.192225], [2.063419, 8.251585, 6.192225], [2.059022, 10.317522, 4.121609], [0.001141, 8.258006, 8.261278], [0.001141, 10.350745, 10.354017], [2.059022, 8.259569, 10.320794], [2.059022, 10.317522, 8.262841], [4.154113, 0.002503, 0.005775], [4.116975, 2.060384, 2.063656], [6.187591, 0.002503, 2.07789], [6.187591, 2.074618, 0.005775], [4.118539, 0.002503, 4.123172], [4.124959, 2.064781, 6.192225], [6.187591, 0.002503, 6.192225], [6.187591, 2.064781, 4.129593], [4.118539, 0.002503, 8.261278], [4.116975, 2.060384, 10.320794], [6.187591, 0.002503, 10.30656], [6.187591, 2.064781, 8.254857], [4.118539, 4.1199, 0.005775], [4.124959, 6.188953, 2.068053], [6.187591, 4.126321, 2.068053], [6.187591, 6.188953, 0.005775], [4.123086, 4.124448, 4.12772], [4.125429, 6.188953, 6.192225], [6.187591, 4.12679, 6.192225], [6.187591, 6.188953, 4.130062], [4.123086, 4.124448, 8.25673], [4.124959, 6.188953, 10.316397], [6.187591, 4.126321, 10.316397], [6.187591, 6.188953, 8.254388], [4.118539, 8.258006, 0.005775], [4.116975, 10.317522, 2.063656], [6.187591, 8.251585, 2.068053], [6.187591, 10.303288, 0.005775], [4.123086, 8.253458, 4.12772], [4.124959, 10.313125, 6.192225], [6.187591, 8.251116, 6.192225], [6.187591, 10.313125, 4.129593], [4.123086, 8.253458, 8.25673], [4.116975, 10.317522, 10.320794], [6.187591, 8.251585, 10.316397], [6.187591, 10.313125, 8.254857], [8.221069, 0.002503, 0.005775], [8.258207, 2.060384, 2.063656], [10.349383, 0.002503, 2.030433], [10.349383, 2.027161, 0.005775], [8.256644, 0.002503, 4.123172], [8.250223, 2.064781, 6.192225], [10.301926, 0.002503, 6.192225], [10.31616, 2.060384, 4.121609], [8.256644, 0.002503, 8.261278], [8.258207, 2.060384, 10.320794], [10.349383, 0.002503, 10.354017], [10.31616, 2.060384, 8.262841], [8.256644, 4.1199, 0.005775], [8.250223, 6.188953, 2.068053], [10.31616, 4.118337, 2.063656], [10.301926, 6.188953, 0.005775], [8.252097, 4.124448, 4.12772], [8.249754, 6.188953, 6.192225], [10.311763, 4.126321, 6.192225], [10.311763, 6.188953, 4.129593], [8.252097, 4.124448, 8.25673], [8.250223, 6.188953, 10.316397], [10.31616, 4.118337, 10.320794], [10.311763, 6.188953, 8.254857], [8.256644, 8.258006, 0.005775], [8.258207, 10.317522, 2.063656], [10.31616, 8.259569, 2.063656], [10.349383, 10.350745, 0.005775], [8.252097, 8.253458, 4.12772], [8.250223, 10.313125, 6.192225], [10.311763, 8.251585, 6.192225], [10.31616, 10.317522, 4.121609], [8.252097, 8.253458, 8.25673], [8.258207, 10.317522, 10.320794], [10.31616, 8.259569, 10.320794], [10.31616, 10.317522, 8.262841]]}}, {"cell": "close-packed stack, pure, with no fault", "dft_version": "0.2.0", "k_mesh": [15, 15, 5], "energy_eV": -315924.10330173257, "stress_GPa": [[-0.015, 0.0, -0.0], [0.0, -0.015, -0.0], [-0.0, -0.0, -0.097]], "total_site_moment_bohr_magnetons": 0.0, "start_made_by": "the ideal lattice", "start_angstrom": {"symbols": ["Au", "Au", "Au", "Au", "Au", "Au", "Au", "Au", "Au", "Au", "Au", "Au", "Au", "Au", "Au", "Au", "Au", "Au", "Au", "Au", "Au", "Au", "Au", "Au"], "cell": [[5.832217, -0.0, -0.0], [2.916108, 5.050848, -0.0], [0.0, -0.0, 14.285955]], "positions": [[0.0, 0.0, 0.0], [1.458054, 2.525424, -0.0], [2.916108, -0.0, -0.0], [4.374163, 2.525424, -0.0], [1.458054, 0.841808, 2.380993], [2.916108, 3.367232, 2.380993], [4.374163, 0.841808, 2.380993], [5.832217, 3.367232, 2.380993], [2.916108, 1.683616, 4.761985], [4.374163, 4.20904, 4.761985], [5.832217, 1.683616, 4.761985], [7.290271, 4.20904, 4.761985], [4.374163, 2.525424, 7.142978], [2.916108, -0.0, 7.142978], [1.458054, 2.525424, 7.142978], [-0.0, -0.0, 7.142978], [5.832217, 3.367232, 9.52397], [4.374163, 0.841808, 9.52397], [2.916108, 3.367232, 9.52397], [1.458054, 0.841808, 9.52397], [7.290271, 4.20904, 11.904963], [5.832217, 1.683616, 11.904963], [4.374163, 4.20904, 11.904963], [2.916108, 1.683616, 11.904963]]}, "relaxed_by_dft_angstrom": {"symbols": ["Au", "Au", "Au", "Au", "Au", "Au", "Au", "Au", "Au", "Au", "Au", "Au", "Au", "Au", "Au", "Au", "Au", "Au", "Au", "Au", "Au", "Au", "Au", "Au"], "cell": [[5.832217, 0.0, 0.0], [2.916108, 5.050848, 0.0], [0.0, 0.0, 14.285955]], "positions": [[0.0, 0.0, 0.0], [1.458054, 2.525424, 0.0], [2.916109, 0.0, 0.0], [4.374163, 2.525424, 0.0], [1.458054, 0.841808, 2.380993], [2.916108, 3.367232, 2.380993], [4.374163, 0.841808, 2.380993], [5.832217, 3.367232, 2.380993], [2.916108, 1.683616, 4.761985], [4.374162, 4.20904, 4.761985], [5.832217, 1.683616, 4.761985], [7.290271, 4.20904, 4.761985], [4.374163, 2.525424, 7.142978], [2.916109, 0.0, 7.142978], [1.458054, 2.525424, 7.142978], [0.0, 0.0, 7.142978], [5.832217, 3.367232, 9.52397], [4.374163, 0.841808, 9.52397], [2.916108, 3.367232, 9.52397], [1.458054, 0.841808, 9.52397], [7.290271, 4.20904, 11.904963], [5.832217, 1.683616, 11.904963], [4.374162, 4.20904, 11.904963], [2.916108, 1.683616, 11.904963]]}}, {"cell": "close-packed stack, pure, with a fault", "dft_version": "0.2.0", "k_mesh": [15, 15, 5], "energy_eV": -315924.04367956345, "stress_GPa": [[0.1428, 0.0055, 0.0061], [0.0055, 0.1492, -0.0035], [0.0061, -0.0035, -0.6227]], "total_site_moment_bohr_magnetons": 0.0, "start_made_by": "the ideal lattice", "start_angstrom": {"symbols": ["Au", "Au", "Au", "Au", "Au", "Au", "Au", "Au", "Au", "Au", "Au", "Au", "Au", "Au", "Au", "Au", "Au", "Au", "Au", "Au", "Au", "Au", "Au", "Au"], "cell": [[5.832217, -0.0, -0.0], [2.916108, 5.050848, -0.0], [-1.458054, 0.841808, 14.285955]], "positions": [[0.0, 0.0, 0.0], [1.458054, 2.525424, -0.0], [2.916108, -0.0, -0.0], [4.374163, 2.525424, -0.0], [1.458054, 0.841808, 2.380993], [2.916108, 3.367232, 2.380993], [4.374163, 0.841808, 2.380993], [5.832217, 3.367232, 2.380993], [2.916108, 1.683616, 4.761985], [4.374163, 4.20904, 4.761985], [5.832217, 1.683616, 4.761985], [7.290271, 4.20904, 4.761985], [4.374163, 2.525424, 7.142978], [5.832217, 5.050848, 7.142978], [1.458054, 2.525424, 7.142978], [2.916108, 5.050848, 7.142978], [5.832217, 3.367232, 9.52397], [4.374163, 0.841808, 9.52397], [2.916108, 3.367232, 9.52397], [1.458054, 0.841808, 9.52397], [1.458054, 4.20904, 11.904963], [0.0, 1.683616, 11.904963], [4.374163, 4.20904, 11.904963], [2.916108, 1.683616, 11.904963]]}, "relaxed_by_dft_angstrom": {"symbols": ["Au", "Au", "Au", "Au", "Au", "Au", "Au", "Au", "Au", "Au", "Au", "Au", "Au", "Au", "Au", "Au", "Au", "Au", "Au", "Au", "Au", "Au", "Au", "Au"], "cell": [[5.832217, 0.0, 0.0], [2.916108, 5.050848, 0.0], [-1.458054, 0.841808, 14.285955]], "positions": [[-7.6e-05, 4.4e-05, 0.008715], [1.457978, 2.525468, 0.008715], [2.916033, 4.4e-05, 0.008715], [4.374087, 2.525468, 0.008715], [1.45807, 0.841799, 2.394103], [2.916124, 3.367223, 2.394103], [4.374178, 0.841799, 2.394103], [5.832232, 3.367223, 2.394103], [2.916099, 1.683621, 4.766628], [4.374153, 4.209045, 4.766628], [5.832208, 1.683621, 4.766628], [7.290262, 4.209045, 4.766628], [4.374172, 2.525419, 7.138335], [5.832226, 5.050843, 7.138335], [1.458063, 2.525419, 7.138335], [2.916117, 5.050843, 7.138335], [5.832201, 3.367241, 9.51086], [4.374147, 0.841817, 9.51086], [2.916093, 3.367241, 9.51086], [1.458039, 0.841817, 9.51086], [1.45813, 4.208996, 11.896248], [7.6e-05, 1.683572, 11.896248], [4.374238, 4.208996, 11.896248], [2.916184, 1.683572, 11.896248]]}}, {"cell": "close-packed stack, one Al, with no fault", "k_mesh": [11, 11, 4], "energy_eV": -303301.7267944331, "stress_GPa": [[-0.4658, -0.0, -0.0], [-0.0, -0.4658, 0.0], [-0.0, 0.0, 0.0659]], "total_site_moment_bohr_magnetons": 0.0, "start_made_by": "relaxation in the learned potential PET-OMat", "start_angstrom": {"symbols": ["Al", "Au", "Au", "Au", "Au", "Au", "Au", "Au", "Au", "Au", "Au", "Au", "Au", "Au", "Au", "Au", "Au", "Au", "Au", "Au", "Au", "Au", "Au", "Au"], "cell": [[5.819489, 0.0, 0.0], [2.909744, 5.039825, 0.0], [0.0, 0.0, 14.254778]], "positions": [[-0.007823, 0.013176, 0.005037], [1.332709, 2.335046, 0.005037], [3.130601, 0.013176, 0.005037], [4.242453, 2.73113, 0.005037], [1.454993, 0.795942, 2.329821], [2.848408, 3.394781, 2.329821], [4.402362, 0.888629, 2.329821], [5.811665, 3.373059, 2.4039], [2.901921, 1.693117, 4.729137], [4.352698, 4.215087, 4.750984], [5.811932, 1.688542, 4.750984], [7.270366, 4.215548, 4.750984], [4.354623, 2.536846, 7.132426], [2.90626, 0.013176, 7.132426], [1.444879, 2.52933, 7.132426], [-0.007823, 0.013176, 7.132426], [5.811665, 3.373059, 9.535714], [4.360622, 0.850628, 9.513867], [2.902187, 3.377634, 9.513867], [1.442953, 0.85109, 9.513867], [7.312106, 4.177547, 11.93503], [5.758152, 1.671395, 11.93503], [4.364737, 4.270235, 11.93503], [2.901921, 1.693117, 11.860952]]}, "relaxed_by_dft_angstrom": {"symbols": ["Al", "Au", "Au", "Au", "Au", "Au", "Au", "Au", "Au", "Au", "Au", "Au", "Au", "Au", "Au", "Au", "Au", "Au", "Au", "Au", "Au", "Au", "Au", "Au"], "cell": [[5.819489, 0.0, 0.0], [2.909744, 5.039825, 0.0], [0.0, 0.0, 14.254778]], "positions": [[-0.007823, 0.013176, 0.005037], [1.34661, 2.359124, 0.005037], [3.102797, 0.013176, 0.005037], [4.256355, 2.707052, 0.005037], [1.449768, 0.804763, 2.326078], [2.85866, 3.394895, 2.326078], [4.397334, 0.879693, 2.326078], [5.811665, 3.373059, 2.404853], [2.901921, 1.693117, 4.7204], [4.352461, 4.215972, 4.750406], [5.811284, 1.687895, 4.750406], [7.271251, 4.215311, 4.750406], [4.355176, 2.535889, 7.132426], [2.905155, 0.013176, 7.132426], [1.445432, 2.530288, 7.132426], [-0.007823, 0.013176, 7.132426], [5.811665, 3.373059, 9.544451], [4.361507, 0.850866, 9.514446], [2.901539, 3.378282, 9.514446], [1.442717, 0.850204, 9.514446], [7.307079, 4.186483, 11.938774], [5.768405, 1.671281, 11.938774], [4.359512, 4.261413, 11.938774], [2.901921, 1.693117, 11.859998]]}}, {"cell": "close-packed stack, one Al in layer 1 from a fault", "k_mesh": [11, 11, 4], "energy_eV": -303301.691704719, "stress_GPa": [[-0.3448, 0.0032, -0.0045], [0.0032, -0.3461, 0.0102], [-0.0045, 0.0102, -0.3445]], "total_site_moment_bohr_magnetons": 0.0, "start_made_by": "relaxation in the learned potential PET-OMat", "start_angstrom": {"symbols": ["Al", "Au", "Au", "Au", "Au", "Au", "Au", "Au", "Au", "Au", "Au", "Au", "Au", "Au", "Au", "Au", "Au", "Au", "Au", "Au", "Au", "Au", "Au", "Au"], "cell": [[5.819489, 0.0, 0.0], [2.909744, 5.039825, 0.0], [-1.454872, 0.839971, 14.254778]], "positions": [[-0.007814, 0.013541, 0.003167], [1.315253, 2.33464, 0.009184], [3.141156, 0.000499, 0.009173], [4.249283, 2.746956, 0.009741], [1.452259, 0.792314, 2.33396], [2.849448, 3.39245, 2.337659], [4.401533, 0.884107, 2.339359], [5.810577, 3.371065, 2.400143], [2.901704, 1.691814, 4.72986], [4.354058, 4.212482, 4.754568], [5.815074, 1.687449, 4.749609], [7.269771, 4.213266, 4.750739], [4.358349, 2.534164, 7.128577], [5.814217, 5.054678, 7.12971], [1.44755, 2.530736, 7.132448], [2.902135, 5.05115, 7.133891], [5.817678, 3.368819, 9.519692], [4.357253, 0.855103, 9.507445], [2.895235, 3.371364, 9.515391], [1.450812, 0.860301, 9.515575], [1.393981, 4.238822, 11.933036], [-0.002814, 1.640706, 11.930932], [4.354767, 4.216839, 11.863724], [2.943605, 1.730872, 11.931092]]}, "relaxed_by_dft_angstrom": {"symbols": ["Al", "Au", "Au", "Au", "Au", "Au", "Au", "Au", "Au", "Au", "Au", "Au", "Au", "Au", "Au", "Au", "Au", "Au", "Au", "Au", "Au", "Au", "Au", "Au"], "cell": [[5.819489, 0.0, 0.0], [2.909744, 5.039825, 0.0], [-1.454872, 0.839971, 14.254778]], "positions": [[-0.007927, 0.013026, -0.003177], [1.326004, 2.346603, 0.011948], [3.122462, 0.000928, 0.014558], [4.255894, 2.730106, 0.012998], [1.448786, 0.801735, 2.338082], [2.856653, 3.394482, 2.338234], [4.397577, 0.879357, 2.341454], [5.810771, 3.371687, 2.403526], [2.902134, 1.692243, 4.726596], [4.352815, 4.213626, 4.754521], [5.813191, 1.68626, 4.753538], [7.270515, 4.213296, 4.753325], [4.357354, 2.534269, 7.128288], [5.812967, 5.054791, 7.12797], [1.447221, 2.530411, 7.128057], [2.901703, 5.05059, 7.137979], [5.818644, 3.371158, 9.514448], [4.355523, 0.855195, 9.508452], [2.895658, 3.367966, 9.513731], [1.448021, 0.861938, 9.512889], [1.405592, 4.23544, 11.929134], [-0.002868, 1.650187, 11.92666], [4.356251, 4.216346, 11.862007], [2.940129, 1.722498, 11.933457]]}}, {"cell": "close-packed stack, one Al in layer 2 from a fault", "k_mesh": [11, 11, 4], "energy_eV": -303301.6763205061, "stress_GPa": [[-0.2954, 0.0097, 0.001], [0.0097, -0.2871, -0.0047], [0.001, -0.0047, -0.3669]], "total_site_moment_bohr_magnetons": 0.0, "start_made_by": "relaxation in the learned potential PET-OMat", "start_angstrom": {"symbols": ["Au", "Au", "Au", "Au", "Al", "Au", "Au", "Au", "Au", "Au", "Au", "Au", "Au", "Au", "Au", "Au", "Au", "Au", "Au", "Au", "Au", "Au", "Au", "Au"], "cell": [[5.819489, 0.0, 0.0], [2.909744, 5.039825, 0.0], [-1.454872, 0.839971, 14.254778]], "positions": [[0.035262, -0.024051, 0.065247], [1.392507, 2.510015, 0.066523], [2.911809, 0.066991, 0.056482], [4.356504, 2.532053, -0.013096], [1.444003, 0.857208, 2.379579], [2.787045, 3.181733, 2.3896], [4.575962, 0.856002, 2.386718], [5.694948, 3.574351, 2.386774], [2.912981, 1.636925, 4.707768], [4.305114, 4.23547, 4.709212], [5.86123, 1.729546, 4.701048], [7.267989, 4.21508, 4.78276], [4.359103, 2.532712, 7.105716], [5.807908, 5.054029, 7.125957], [1.450912, 2.526508, 7.121547], [2.907859, 5.05659, 7.123335], [5.813143, 3.371908, 9.499653], [4.35956, 0.853198, 9.499872], [2.90104, 3.370099, 9.503005], [1.445859, 0.851004, 9.506056], [1.438835, 4.214739, 11.896013], [-0.009294, 1.693156, 11.890809], [4.361088, 4.214408, 11.889499], [2.903726, 1.684457, 11.888626]]}, "relaxed_by_dft_angstrom": {"symbols": ["Au", "Au", "Au", "Au", "Al", "Au", "Au", "Au", "Au", "Au", "Au", "Au", "Au", "Au", "Au", "Au", "Au", "Au", "Au", "Au", "Au", "Au", "Au", "Au"], "cell": [[5.819489, 0.0, 0.0], [2.909744, 5.039825, 0.0], [-1.454872, 0.839971, 14.254778]], "positions": [[0.030254, -0.016134, 0.07481], [1.40495, 2.51085, 0.075664], [2.90893, 0.055689, 0.064019], [4.356885, 2.530914, -0.017278], [1.446587, 0.855437, 2.374212], [2.806145, 3.210644, 2.39417], [4.545485, 0.856745, 2.392718], [5.714602, 3.543389, 2.39114], [2.903329, 1.644609, 4.703236], [4.312891, 4.236823, 4.703333], [5.852861, 1.720805, 4.703001], [7.265545, 4.214561, 4.788512], [4.357918, 2.5336, 7.094055], [5.806383, 5.056076, 7.124808], [1.450289, 2.525125, 7.121625], [2.909277, 5.056191, 7.121791], [5.813678, 3.371963, 9.493889], [4.359684, 0.855338, 9.493881], [2.901822, 3.370764, 9.499647], [1.444868, 0.851447, 9.506295], [1.438552, 4.218639, 11.893605], [-0.010555, 1.693655, 11.896365], [4.363657, 4.212304, 11.887922], [2.901058, 1.684697, 11.887285]]}}, {"cell": "close-packed stack, one Al in layer 3 from a fault", "k_mesh": [11, 11, 4], "energy_eV": -303301.66437930975, "stress_GPa": [[-0.2984, 0.0106, 0.009], [0.0106, -0.2801, -0.0021], [0.009, -0.0021, -0.4294]], "total_site_moment_bohr_magnetons": 0.0, "start_made_by": "relaxation in the learned potential PET-OMat", "start_angstrom": {"symbols": ["Au", "Au", "Au", "Au", "Au", "Au", "Au", "Au", "Al", "Au", "Au", "Au", "Au", "Au", "Au", "Au", "Au", "Au", "Au", "Au", "Au", "Au", "Au", "Au"], "cell": [[5.819489, 0.0, 0.0], [2.909744, 5.039825, 0.0], [-1.454872, 0.839971, 14.254778]], "positions": [[0.003663, -0.024116, 0.024692], [1.462069, 2.492022, 0.001904], [2.913676, -0.019405, 0.008347], [4.361373, 2.49259, 0.008544], [1.502854, 0.777261, 2.42666], [2.857911, 3.312899, 2.426722], [4.375738, 0.871802, 2.432006], [5.823344, 3.333348, 2.355789], [2.91462, 1.652442, 4.746168], [4.25644, 3.978706, 4.747357], [6.049798, 1.651962, 4.749083], [7.16708, 4.364229, 4.749364], [4.373031, 2.430678, 7.064341], [5.766475, 5.031687, 7.067224], [1.500508, 2.52672, 7.073179], [2.910493, 5.01041, 7.143009], [5.819954, 3.333249, 9.467831], [4.36006, 0.813825, 9.485875], [2.915349, 3.326292, 9.483632], [1.460131, 0.816409, 9.484006], [1.457512, 4.176631, 11.866372], [0.002381, 1.654774, 11.866315], [4.363964, 4.17207, 11.869507], [2.910286, 1.652058, 11.8741]]}, "relaxed_by_dft_angstrom": {"symbols": ["Au", "Au", "Au", "Au", "Au", "Au", "Au", "Au", "Al", "Au", "Au", "Au", "Au", "Au", "Au", "Au", "Au", "Au", "Au", "Au", "Au", "Au", "Au", "Au"], "cell": [[5.819489, 0.0, 0.0], [2.909744, 5.039825, 0.0], [-1.454872, 0.839971, 14.254778]], "positions": [[0.003729, -0.025204, 0.039918], [1.464206, 2.49026, 0.004015], [2.911998, -0.018461, 0.013], [4.359228, 2.49181, 0.01287], [1.498843, 0.787087, 2.440333], [2.869743, 3.310776, 2.43929], [4.370417, 0.861577, 2.441436], [5.824232, 3.332117, 2.353984], [2.913221, 1.652116, 4.745864], [4.276155, 4.011505, 4.749768], [6.009461, 1.652232, 4.751532], [7.186629, 4.330995, 4.750014], [4.367291, 2.443091, 7.059323], [5.779489, 5.034227, 7.058876], [1.49626, 2.51715, 7.06429], [2.911159, 5.011607, 7.145741], [5.82017, 3.33339, 9.450597], [4.359093, 0.816129, 9.481079], [2.912571, 3.324493, 9.478731], [1.462473, 0.815916, 9.478451], [1.456653, 4.177101, 11.861007], [0.0009, 1.654819, 11.860975], [4.363935, 4.172225, 11.864013], [2.910852, 1.651584, 11.876919]]}}], "run_times": ["r²SCAN equation of state in the DFT code (1 atoms): 14 s on 16 vCPUs (Intel Xeon).", "vibrations with the learned potential PET-OMat (108 atoms): 68 s on 16 vCPUs (Intel Xeon).", "search for sites, and vibrations, with the learned potential PET-OMat (108 atoms): 113 s on 16 vCPUs (AMD EPYC).", "r²SCAN relaxation, 7 runs (24 to 108 atoms): 36 to 923 s each on 16 vCPUs (AMD EPYC, Intel Xeon).", "r²SCAN relaxation (24 atoms): 57 s on 60 vCPUs (AMD EPYC).", "search for states of lower symmetry with the learned potential PET-OMat (24 atoms): 19 s on 16 vCPUs (Intel Xeon)."]}